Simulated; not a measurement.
{"formula": "Sr3Rh2Sn4", "space_group": "C2/m", "property": "Mössbauer parameters", "of": {"nucleus": "119Sn"}, "method": {"name": "r²SCAN", "program": "dft", "known_error": "In our tests its isomer shifts missed 27 measured ones by 0.12 mm/s on average, and its splittings were typically a quarter off, and too large for tin(II)."}, "notes": ["The parameters are for atoms at rest. Velocities are for the γ ray of 23.87 keV. The splitting has the sign of eQVzz, for the excited level's tabulated quadrupole moment Q of −132 mb (Stone, IAEA, INDC(NDS)-0833, 2021). A site's number counts its element's sites in the structure's order.", "The isomer shift is against CaSnO₃ or SnO₂, from the density at the nucleus by a straight line that is fitted to the measured shifts of 27 sites. How well it ranks similar crystals hasn't been tested.", "Spin–orbit coupling is left out, which can move the gradients at and beside Sn. In our tests it moved some heavy elements' by next to nothing, and Bi's in Bi₂Se₃ by over half."], "values": {"sites": {"Sn1": {"isomer_shift_mm_per_s": 1.94, "quadrupole_splitting_mm_per_s": -1.78, "Vzz_1e21_V_per_m2": 20.8, "asymmetry": 0.43, "Vzz_axis": "at 71° to its shortest bond (to Rh)"}, "Sn2": {"isomer_shift_mm_per_s": 2.05, "quadrupole_splitting_mm_per_s": 1.57, "Vzz_1e21_V_per_m2": -18.0, "asymmetry": 0.58, "Vzz_axis": "at 47° to its shortest bond (to Rh)"}}, "mean_isomer_shift_mm_per_s": 2.0}, "structure": {"cell": {"a": 11.924, "b": 4.73, "c": 8.979, "beta": 103.84}, "sites": [["Sr", "2a", 0, 0, 0], ["Sr", "4i", 0.3892, 0, 0.3081], ["Rh", "4i", 0.3011, 0, 0.6245], ["Sn", "4i", 0.1118, 0, 0.4033], ["Sn", "4i", 0.2834, 0, 0.9122]], "relaxed_in": "r²SCAN", "starting_structure": "a calculated one from the Alexandria database"}, "ground_state": {"method": "r²SCAN", "program": "dft", "energy_above_hull_meV_per_atom": 39, "magnetic_order": "none"}, "notes_on_the_results": {"notes": ["By Löwdin's projections, Sn1's valence shell holds 1.36 s and 2.76 p electrons, of which the p orbital along the axis of Vzz holds 0.81 electrons, and the two across it 0.98 each on average; Sn2's valence shell holds 1.36 s and 2.83 p electrons, of which the p orbital along the axis of Vzz holds 1.11 electrons, and the two across it 0.86 each on average. These counts move charge from anions to cations, so they compare only between sites with like neighbours, and to about 0.03 electron. In our tests such counts followed large changes of a gradient, but not always those of about 10%. In a few test crystals an s electron was worth about +3.6 mm/s of shift, and a p electron −0.4."]}, "run_times": {"this_property": ["r²SCAN single point with electric field gradients, 2 runs (9 atoms): 17 s (810 k-points) and 37 s (1,728 k-points) on 16 vCPUs (AMD EPYC).", "r²SCAN single point (9 atoms, 432 k-points): 19 s on 16 vCPUs (AMD EPYC).", "Together these used 19 vCPU-minutes."]}}